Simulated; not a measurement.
{"formula": "Gd3NbO7", "space_group": "C222_1", "property": "band gap and magnetic moments under pressure", "method": {"name": "r²SCAN, from cells of slightly less and more volume with the shape and atoms relaxed, at 0 K", "program": "dft", "known_error": "In our tests of r²SCAN on nine mostly stiff crystals without moments, the gap's dE/d ln V was on average 1.0 eV from the measured one and its dE/dP 7 meV per GPa, though a soft crystal's error per GPa can be many times that, and those tests say nothing of a magnet's slopes."}, "notes": ["The remaining notes are on the crystal's structure and ground state.", "In a wide-gap oxide of Ti, V, Nb, Ta, Mo or W, the gap in r²SCAN is typically 0 to 15% below the measured edge of absorption, by our tests.", "r²SCAN can choose the wrong magnetic order, or give one to a crystal that really has none."], "caution": "Some of these results are doubtful; see the notes after them.", "structure": {"cell": {"a": 7.601, "b": 10.618, "c": 7.522}, "sites": [["Gd", "4a", 0.0349, 0, 0], ["Gd", "8c", 0.2324, 0.2685, 0.7593], ["Nb", "4a", 0.5024, 0, 0], ["O", "4b", 0, 0.1288, 0.25], ["O", "4b", 0, 0.5653, 0.25], ["O", "4b", 0, 0.8612, 0.25], ["O", "8c", 0.1762, 0.3729, 0.0439], ["O", "8c", 0.204, 0.3778, 0.4771]], "relaxed_in": "r²SCAN", "starting_structure": "a calculated one from the Materials Project"}, "values": {"gap_slope_with_pressure_meV_per_GPa": -3.1, "gap_slope_with_log_volume_eV": 0.42, "least_direct_gap_slope_with_log_volume_eV": null, "log_moment_slope_with_log_volume": 0.03, "hydrostatic_bulk_modulus_GPa": 136}, "ground_state": {"method": "r²SCAN", "program": "dft", "energy_above_hull_meV_per_atom": 0, "band_gap_eV": 3.24, "magnetic_order": "antiferromagnetic", "kind_of_order_is_decided_in_this_method": false}, "notes_on_the_results": {"notes": ["With 2% less and more volume (steps of 0.02 in ln V), and the shape and atoms relaxed, in the same magnetic order, the pressure changes by +2.81 and −2.64 GPa, which is a bulk modulus of 136 GPa. Each 1% of volume changes a by 0.56%, b by 0.27% and c by 0.17%.", "The r²SCAN gap changes by −11 meV when squeezed and by +6 meV when stretched, so dE/d ln V is 0.42 eV and dE/dP is −3.1 meV per GPa. The two sides differ, so that slope is rough.", "The least direct gap changes by +17 meV when squeezed and by −30 meV when stretched. Those make no single slope. The squeezed side alone gives a dE/d ln V of −0.84 eV and the stretched side −1.51, and neither counts as a result.", "The integral of the spin density's size, which is 1.92 μB per atom, changes by −0.06% when squeezed and by +0.06% when stretched, so d ln m/d ln V is 0.03.", "A slope of under 1 eV in the volume is within the method's error, so even its sign is unsure.", "The remaining notes are on the crystal's structure and ground state.", "The magnetic order is undecided, since the lowest states are too close to rank with confidence.", "The gap depends on the order: in r²SCAN and on the same k-points, another state, with a net moment of 7.0 μB per formula unit, has a gap that is 0.16 eV narrower."]}, "run_times": {"this_property": ["r²SCAN relaxation in a fixed cell, 6 runs (22 atoms, 128 k-points, spin-polarised): from 2.5 min (4 steps) to 4.5 min (7 steps) on 16 vCPUs (AMD EPYC), summing to 21 min.", "r²SCAN single point with band energies, 3 runs (22 atoms, 128 k-points, bands at 42 k-points, spin-polarised): 72 s to 2.7 min each on 16 vCPUs, summing to 6.4 min.", "Together these used 7.4 vCPU-hours."]}}